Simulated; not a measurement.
{"series": "A molecule breaks one of a surface atom's bonds (the proton's relay: none; the surface: amorphous Si₂N₂O with 1.7 NH₂, 3.4 OH and 3.4 NH per nm²; the site: 1; the bond: to OH; the atom's end groups: (OH); the atom's bonds to the solid: 3)", "what_changes": "the etchant", "about": "These values are gathered from the members' own records, and the series may have further members that aren't given here. A pair of members is compared in the methods that have both. The methods disagree on it if two put it in opposite orders, each by more than any stated margin, and it's otherwise too close to tell if one is within that margin. Signs are counted likewise. A percentage is null where the mean size is within the margin. Agreement between methods doesn't show that they're right.", "quantities": [{"quantity": "the barrier from the lowest earlier minimum on the surface to the saddle, in eV", "methods_and_checks": ["Plane-wave PAW DFT on slabs in VASP 6.6.1, with no zero-point terms. A learned potential proposed the structures, r²SCAN+rVV10 converged them, and any other method is a single point on those. Where 17 saddles from the same search were set against experiments, mostly for small molecules on silicon and metals, r²SCAN+rVV10's energy from the gas was off by 0.38 eV on average (70% of their mean size), and too low in 16. Against seven measured activation energies of eliminations from silanes, halodisilanes and germanes in the gas, r²SCAN+rVV10 with zero-point terms was off by 0.18 eV on average (8%), and missed our mark on the changes between like reactions (0.28 eV off, or about 100% of their mean size). On those molecules ωB97M-V (7%) and CCSD(T) (5%) met our marks. The highest step of one atom's removal didn't predict the measured activation energies of eight whole etches of Si and SiO₂, and missed our mark. Three of those, all by halogens or their atoms, had a stage for which no path to a stable product was found, and the other five were off by 0.8 eV on average (about 80%). These checks, and any counts of repeated searches, are from calculations in our DFT code, another code. The quickest 26 of 28 steps that were searched afresh in both codes had the same sort of outcome, though in one a search found only a part of the path. Their r²SCAN+rVV10 barriers and other energies differed by a mean 0.018 eV (under 2%), and by at most 0.05 eV but for two reaction energies (0.13 and 0.28 eV), whose searches probably found different products. The other 2 weren't compared. RPBE has no dispersion term, so can put a state that dispersion binds, as it does a large adsorbed molecule, far too high. The methods' agreement is therefore also counted without it."], "members": [{"member": "HCl", "note": "Its own record lists a doubt. In its adsorbed complex a proton is shared or has passed to a base.", "r²SCAN+rVV10": 1.69, "HSE06-D3(BJ)": 1.7, "rev-vdW-DF2": 1.57, "RPBE": 1.68}, {"member": "HF", "note": "Its own record lists a doubt.", "r²SCAN+rVV10": 1.47, "HSE06-D3(BJ)": 1.57, "rev-vdW-DF2": 1.43, "RPBE": 1.58}], "agreement": {"margin": 0.03, "all methods but RPBE": {"on_each_member's_sign": {"agree": 2, "disagree": 0}, "on_each_pair's_order": {"agree": 1, "disagree": 0}}, "all methods": {"on_each_member's_sign": {"agree": 2, "disagree": 0}, "on_each_pair's_order": {"agree": 1, "disagree": 0}}, "HSE06-D3(BJ) against r²SCAN+rVV10": {"on_each_member's_sign": {"agree": 2, "disagree": 0}, "on_each_pair's_order": {"agree": 1, "disagree": 0}, "mean_difference": 0.055, "mean_absolute_difference_as_percent_of_the_mean_size": 3.5, "mean_absolute_difference_in_changes_between_members_as_percent_of_their_mean_size": 40.9}, "rev-vdW-DF2 against r²SCAN+rVV10": {"on_each_member's_sign": {"agree": 2, "disagree": 0}, "on_each_pair's_order": {"agree": 1, "disagree": 0}, "mean_difference": -0.08, "mean_absolute_difference_as_percent_of_the_mean_size": 5.1, "mean_absolute_difference_in_changes_between_members_as_percent_of_their_mean_size": 36.4}, "RPBE against r²SCAN+rVV10": {"on_each_member's_sign": {"agree": 2, "disagree": 0}, "on_each_pair's_order": {"agree": 1, "disagree": 0}, "mean_difference": 0.05, "mean_absolute_difference_as_percent_of_the_mean_size": 3.8, "mean_absolute_difference_in_changes_between_members_as_percent_of_their_mean_size": 54.5}}}, {"quantity": "the largest rise on the whole way from the reactants to the products, any desorption included, in eV", "methods_and_checks": ["Plane-wave PAW DFT on slabs in VASP 6.6.1, with no zero-point terms. A learned potential proposed the structures, r²SCAN+rVV10 converged them, and any other method is a single point on those. Where 17 saddles from the same search were set against experiments, mostly for small molecules on silicon and metals, r²SCAN+rVV10's energy from the gas was off by 0.38 eV on average (70% of their mean size), and too low in 16. Against seven measured activation energies of eliminations from silanes, halodisilanes and germanes in the gas, r²SCAN+rVV10 with zero-point terms was off by 0.18 eV on average (8%), and missed our mark on the changes between like reactions (0.28 eV off, or about 100% of their mean size). On those molecules ωB97M-V (7%) and CCSD(T) (5%) met our marks. The highest step of one atom's removal didn't predict the measured activation energies of eight whole etches of Si and SiO₂, and missed our mark. Three of those, all by halogens or their atoms, had a stage for which no path to a stable product was found, and the other five were off by 0.8 eV on average (about 80%). These checks, and any counts of repeated searches, are from calculations in our DFT code, another code. The quickest 26 of 28 steps that were searched afresh in both codes had the same sort of outcome, though in one a search found only a part of the path. Their r²SCAN+rVV10 barriers and other energies differed by a mean 0.018 eV (under 2%), and by at most 0.05 eV but for two reaction energies (0.13 and 0.28 eV), whose searches probably found different products. The other 2 weren't compared. RPBE has no dispersion term, so can put a state that dispersion binds, as it does a large adsorbed molecule, far too high. The methods' agreement is therefore also counted without it."], "members": [{"member": "HCl", "note": "Its own record lists a doubt. In its adsorbed complex a proton is shared or has passed to a base.", "r²SCAN+rVV10": 1.69, "HSE06-D3(BJ)": 1.7, "rev-vdW-DF2": 1.57, "RPBE": 1.68}, {"member": "HF", "note": "Its own record lists a doubt.", "r²SCAN+rVV10": 1.47, "HSE06-D3(BJ)": 1.57, "rev-vdW-DF2": 1.43, "RPBE": 1.58}], "agreement": {"margin": 0.03, "all methods but RPBE": {"on_each_member's_sign": {"agree": 2, "disagree": 0}, "on_each_pair's_order": {"agree": 1, "disagree": 0}}, "all methods": {"on_each_member's_sign": {"agree": 2, "disagree": 0}, "on_each_pair's_order": {"agree": 1, "disagree": 0}}, "HSE06-D3(BJ) against r²SCAN+rVV10": {"on_each_member's_sign": {"agree": 2, "disagree": 0}, "on_each_pair's_order": {"agree": 1, "disagree": 0}, "mean_difference": 0.055, "mean_absolute_difference_as_percent_of_the_mean_size": 3.5, "mean_absolute_difference_in_changes_between_members_as_percent_of_their_mean_size": 40.9}, "rev-vdW-DF2 against r²SCAN+rVV10": {"on_each_member's_sign": {"agree": 2, "disagree": 0}, "on_each_pair's_order": {"agree": 1, "disagree": 0}, "mean_difference": -0.08, "mean_absolute_difference_as_percent_of_the_mean_size": 5.1, "mean_absolute_difference_in_changes_between_members_as_percent_of_their_mean_size": 36.4}, "RPBE against r²SCAN+rVV10": {"on_each_member's_sign": {"agree": 2, "disagree": 0}, "on_each_pair's_order": {"agree": 1, "disagree": 0}, "mean_difference": 0.05, "mean_absolute_difference_as_percent_of_the_mean_size": 3.8, "mean_absolute_difference_in_changes_between_members_as_percent_of_their_mean_size": 54.5}}}, {"quantity": "the saddle's energy from the gas, in eV", "methods_and_checks": ["Plane-wave PAW DFT on slabs in VASP 6.6.1, with no zero-point terms. A learned potential proposed the structures, r²SCAN+rVV10 converged them, and any other method is a single point on those. Where 17 saddles from the same search were set against experiments, mostly for small molecules on silicon and metals, r²SCAN+rVV10's energy from the gas was off by 0.38 eV on average (70% of their mean size), and too low in 16. Against seven measured activation energies of eliminations from silanes, halodisilanes and germanes in the gas, r²SCAN+rVV10 with zero-point terms was off by 0.18 eV on average (8%), and missed our mark on the changes between like reactions (0.28 eV off, or about 100% of their mean size). On those molecules ωB97M-V (7%) and CCSD(T) (5%) met our marks. The highest step of one atom's removal didn't predict the measured activation energies of eight whole etches of Si and SiO₂, and missed our mark. Three of those, all by halogens or their atoms, had a stage for which no path to a stable product was found, and the other five were off by 0.8 eV on average (about 80%). These checks, and any counts of repeated searches, are from calculations in our DFT code, another code. The quickest 26 of 28 steps that were searched afresh in both codes had the same sort of outcome, though in one a search found only a part of the path. Their r²SCAN+rVV10 barriers and other energies differed by a mean 0.018 eV (under 2%), and by at most 0.05 eV but for two reaction energies (0.13 and 0.28 eV), whose searches probably found different products. The other 2 weren't compared. RPBE has no dispersion term, so can put a state that dispersion binds, as it does a large adsorbed molecule, far too high. The methods' agreement is therefore also counted without it."], "members": [{"member": "HCl", "note": "Its own record lists a doubt. In its adsorbed complex a proton is shared or has passed to a base.", "r²SCAN+rVV10": 0.84, "HSE06-D3(BJ)": 0.86, "rev-vdW-DF2": 0.79, "RPBE": 1.36}, {"member": "HF", "note": "Its own record lists a doubt.", "r²SCAN+rVV10": 0.6, "HSE06-D3(BJ)": 0.77, "rev-vdW-DF2": 0.61, "RPBE": 1.1}], "agreement": {"margin": 0.03, "all methods but RPBE": {"on_each_member's_sign": {"agree": 2, "disagree": 0}, "on_each_pair's_order": {"agree": 1, "disagree": 0}}, "all methods": {"on_each_member's_sign": {"agree": 2, "disagree": 0}, "on_each_pair's_order": {"agree": 1, "disagree": 0}}, "HSE06-D3(BJ) against r²SCAN+rVV10": {"on_each_member's_sign": {"agree": 2, "disagree": 0}, "on_each_pair's_order": {"agree": 1, "disagree": 0}, "mean_difference": 0.095, "mean_absolute_difference_as_percent_of_the_mean_size": 13.2, "mean_absolute_difference_in_changes_between_members_as_percent_of_their_mean_size": 62.5}, "rev-vdW-DF2 against r²SCAN+rVV10": {"on_each_member's_sign": {"agree": 2, "disagree": 0}, "on_each_pair's_order": {"agree": 1, "disagree": 0}, "mean_difference": -0.02, "mean_absolute_difference_as_percent_of_the_mean_size": 4.2, "mean_absolute_difference_in_changes_between_members_as_percent_of_their_mean_size": 25.0}, "RPBE against r²SCAN+rVV10": {"on_each_member's_sign": {"agree": 2, "disagree": 0}, "on_each_pair's_order": {"agree": 1, "disagree": 0}, "mean_difference": 0.51, "mean_absolute_difference_as_percent_of_the_mean_size": 70.8, "mean_absolute_difference_in_changes_between_members_as_percent_of_their_mean_size": 8.3}}}, {"quantity": "the adsorption energy, in eV", "methods_and_checks": ["Plane-wave PAW DFT on slabs in VASP 6.6.1, with no zero-point terms. A learned potential proposed the structures, r²SCAN+rVV10 converged them, and any other method is a single point on those. Where 17 saddles from the same search were set against experiments, mostly for small molecules on silicon and metals, r²SCAN+rVV10's energy from the gas was off by 0.38 eV on average (70% of their mean size), and too low in 16. Against seven measured activation energies of eliminations from silanes, halodisilanes and germanes in the gas, r²SCAN+rVV10 with zero-point terms was off by 0.18 eV on average (8%), and missed our mark on the changes between like reactions (0.28 eV off, or about 100% of their mean size). On those molecules ωB97M-V (7%) and CCSD(T) (5%) met our marks. The highest step of one atom's removal didn't predict the measured activation energies of eight whole etches of Si and SiO₂, and missed our mark. Three of those, all by halogens or their atoms, had a stage for which no path to a stable product was found, and the other five were off by 0.8 eV on average (about 80%). These checks, and any counts of repeated searches, are from calculations in our DFT code, another code. The quickest 26 of 28 steps that were searched afresh in both codes had the same sort of outcome, though in one a search found only a part of the path. Their r²SCAN+rVV10 barriers and other energies differed by a mean 0.018 eV (under 2%), and by at most 0.05 eV but for two reaction energies (0.13 and 0.28 eV), whose searches probably found different products. The other 2 weren't compared. RPBE has no dispersion term, so can put a state that dispersion binds, as it does a large adsorbed molecule, far too high. The methods' agreement is therefore also counted without it."], "members": [{"member": "HCl", "note": "Its own record lists a doubt. In its adsorbed complex a proton is shared or has passed to a base.", "r²SCAN+rVV10": -0.85, "HSE06-D3(BJ)": -0.84, "rev-vdW-DF2": -0.79, "RPBE": -0.32}, {"member": "HF", "note": "Its own record lists a doubt.", "r²SCAN+rVV10": -0.87, "HSE06-D3(BJ)": -0.8, "rev-vdW-DF2": -0.82, "RPBE": -0.48}], "agreement": {"margin": 0.03, "all methods but RPBE": {"on_each_member's_sign": {"agree": 2, "disagree": 0}, "on_each_pair's_order": {"agree": 0, "disagree": 0, "too_close_to_tell": 1}}, "all methods": {"on_each_member's_sign": {"agree": 2, "disagree": 0}, "on_each_pair's_order": {"agree": 0, "disagree": 1}}, "HSE06-D3(BJ) against r²SCAN+rVV10": {"on_each_member's_sign": {"agree": 2, "disagree": 0}, "on_each_pair's_order": {"agree": 0, "disagree": 0, "too_close_to_tell": 1}, "mean_difference": 0.04, "mean_absolute_difference_as_percent_of_the_mean_size": 4.7, "mean_absolute_difference_in_changes_between_members_as_percent_of_their_mean_size": null}, "rev-vdW-DF2 against r²SCAN+rVV10": {"on_each_member's_sign": {"agree": 2, "disagree": 0}, "on_each_pair's_order": {"agree": 0, "disagree": 0, "too_close_to_tell": 1}, "mean_difference": 0.055, "mean_absolute_difference_as_percent_of_the_mean_size": 6.4, "mean_absolute_difference_in_changes_between_members_as_percent_of_their_mean_size": null}, "RPBE against r²SCAN+rVV10": {"on_each_member's_sign": {"agree": 2, "disagree": 0}, "on_each_pair's_order": {"agree": 0, "disagree": 0, "too_close_to_tell": 1}, "mean_difference": 0.46, "mean_absolute_difference_as_percent_of_the_mean_size": 53.5, "mean_absolute_difference_in_changes_between_members_as_percent_of_their_mean_size": null}}}, {"quantity": "the reaction energy, in eV", "methods_and_checks": ["Plane-wave PAW DFT on slabs in VASP 6.6.1, with no zero-point terms. A learned potential proposed the structures, r²SCAN+rVV10 converged them, and any other method is a single point on those. Where 17 saddles from the same search were set against experiments, mostly for small molecules on silicon and metals, r²SCAN+rVV10's energy from the gas was off by 0.38 eV on average (70% of their mean size), and too low in 16. Against seven measured activation energies of eliminations from silanes, halodisilanes and germanes in the gas, r²SCAN+rVV10 with zero-point terms was off by 0.18 eV on average (8%), and missed our mark on the changes between like reactions (0.28 eV off, or about 100% of their mean size). On those molecules ωB97M-V (7%) and CCSD(T) (5%) met our marks. The highest step of one atom's removal didn't predict the measured activation energies of eight whole etches of Si and SiO₂, and missed our mark. Three of those, all by halogens or their atoms, had a stage for which no path to a stable product was found, and the other five were off by 0.8 eV on average (about 80%). These checks, and any counts of repeated searches, are from calculations in our DFT code, another code. The quickest 26 of 28 steps that were searched afresh in both codes had the same sort of outcome, though in one a search found only a part of the path. Their r²SCAN+rVV10 barriers and other energies differed by a mean 0.018 eV (under 2%), and by at most 0.05 eV but for two reaction energies (0.13 and 0.28 eV), whose searches probably found different products. The other 2 weren't compared. RPBE has no dispersion term, so can put a state that dispersion binds, as it does a large adsorbed molecule, far too high. The methods' agreement is therefore also counted without it."], "members": [{"member": "HCl", "note": "Its own record lists a doubt. In its adsorbed complex a proton is shared or has passed to a base.", "r²SCAN+rVV10": 0.24, "HSE06-D3(BJ)": 0.14, "rev-vdW-DF2": 0.19, "RPBE": 0.19}, {"member": "HF", "note": "Its own record lists a doubt.", "r²SCAN+rVV10": -0.28, "HSE06-D3(BJ)": -0.24, "rev-vdW-DF2": -0.25, "RPBE": -0.38}], "agreement": {"margin": 0.03, "all methods but RPBE": {"on_each_member's_sign": {"agree": 2, "disagree": 0}, "on_each_pair's_order": {"agree": 1, "disagree": 0}}, "all methods": {"on_each_member's_sign": {"agree": 2, "disagree": 0}, "on_each_pair's_order": {"agree": 1, "disagree": 0}}, "HSE06-D3(BJ) against r²SCAN+rVV10": {"on_each_member's_sign": {"agree": 2, "disagree": 0}, "on_each_pair's_order": {"agree": 1, "disagree": 0}, "mean_difference": -0.03, "mean_absolute_difference_as_percent_of_the_mean_size": 26.9, "mean_absolute_difference_in_changes_between_members_as_percent_of_their_mean_size": 26.9}, "rev-vdW-DF2 against r²SCAN+rVV10": {"on_each_member's_sign": {"agree": 2, "disagree": 0}, "on_each_pair's_order": {"agree": 1, "disagree": 0}, "mean_difference": -0.01, "mean_absolute_difference_as_percent_of_the_mean_size": 15.4, "mean_absolute_difference_in_changes_between_members_as_percent_of_their_mean_size": 15.4}, "RPBE against r²SCAN+rVV10": {"on_each_member's_sign": {"agree": 2, "disagree": 0}, "on_each_pair's_order": {"agree": 1, "disagree": 0}, "mean_difference": -0.075, "mean_absolute_difference_as_percent_of_the_mean_size": 28.8, "mean_absolute_difference_in_changes_between_members_as_percent_of_their_mean_size": 9.6}}}]}